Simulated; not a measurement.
{"formula": "Cs2RbTl2Br7", "space_group": "I4/mmm", "property": "relaxed structure and formation energy", "method": {"name": "r²SCAN+rVV10", "program": "our DFT code"}, "notes": ["A learned potential took the relaxation's first steps, and DFT finished it. No distortion of lower symmetry was looked for, except any that an order of spins or orbitals brings, so the crystal may be unstable against one.", "The values with spin–orbit coupling rest on a further run, with no atom moved. All the others leave it out. In our tests on six compounds, our DFT code and VASP differed by 0.01 eV per atom on average in the coupling's effect on the formation energy.", "The hull is built from a list of measured and predicted phases of these elements, in the same method. Most of those were relaxed by a learned potential and then loosely by DFT, which in a few left the potential's cell as it was.", "Without spin–orbit coupling, which lowers free atoms of Tl, Pb, Bi and Po, the cohesive energy is too high.", "The states at the Fermi level are averaged over about 0.1 eV.", "A label such as Br1 counts that element's sites, in the structure's order.", "The formation energy is relative to bcc Cs, bcc Rb, hcp Tl and solid Br₂.", "Our list of phases has no other structure of this formula, so none was compared."], "caution": "Some of these results are doubtful; see the notes after them.", "values": {"formation_energy_eV_per_atom": -1.364, "energy_above_hull_meV_per_atom": 52, "cohesive_energy_eV_per_atom": 2.82, "band_gap_eV": 0.0, "states_at_fermi_level_per_eV_per_atom": 0.19, "unenhanced_sommerfeld_coefficient_mJ_per_K2_per_mol_of_atoms": 0.44, "density_g_per_cm3": 4.63, "volume_Å3_per_atom": 39.4, "magnetic_order": "none", "formation_energy_with_spin_orbit_eV_per_atom": -1.345, "band_gap_with_spin_orbit_eV": 0.0, "states_at_fermi_level_with_spin_orbit_per_eV_per_atom": 0.19, "dimensions_of_bonding": 3, "is_polar": false, "nearest_neighbours_Å": {"Tl–Br": 2.84, "Cs–Br": 3.55, "Rb–Br": 3.97}, "neighbours": {"Cs": "9 Br (1 at 3.55, 4 at 3.78 and 4 at 4.05 Å)", "Rb": "12 Br (8 at 3.97 and 4 at 4.01 Å) [RbBr₁₂ cuboctahedron]", "Tl": "6 Br (4 at 2.84, 1 at 2.91 and 1 at 2.94 Å) [TlBr₆ octahedron, angles 87 to 93°]", "Br1": "2 Tl at 2.94 Å (180° apart) and 4 Rb at 4.01 Å", "Br2": "1 Tl at 2.91 Å and 5 Cs (1 at 3.55 and 4 at 4.05 Å)", "Br3": "2 Tl at 2.84 Å (174° apart), 2 Cs at 3.78 Å and 2 Rb at 3.97 Å"}, "lowest_mixture_of_other_formulas": [{"formula": "Cs11Tl6Br29", "space_group": "C2", "share_of_atoms": 0.639, "formation_energy_eV_per_atom": -1.36, "structure_is_by_analogy": true}, {"formula": "RbBr", "space_group": "Pm-3m", "share_of_atoms": 0.167, "formation_energy_eV_per_atom": -1.985, "structure_is_from": "the Materials Project"}, {"formula": "TlBr", "space_group": "Pm-3m", "share_of_atoms": 0.167, "formation_energy_eV_per_atom": -0.954, "structure_is_from": "the Materials Project"}, {"formula": "CsBr", "space_group": "Pm-3m", "share_of_atoms": 0.028, "formation_energy_eV_per_atom": -2.06, "structure_is_from": "the Materials Project"}], "energy_above_that_mixture_meV_per_atom": 52}, "structure": {"cell": {"a": 5.676, "c": 29.353}, "sites": [["Cs", "4e", 0, 0, 0.18], ["Rb", "2a", 0, 0, 0], ["Tl", "4e", 0, 0, 0.3999], ["Br", "2b", 0, 0, 0.5], ["Br", "4e", 0, 0, 0.3008], ["Br", "8g", 0, 0.5, 0.0947]], "relaxed_in": "r²SCAN+rVV10", "before_relaxation": {"source": "a calculated one from the Alexandria database", "space_group": "I4/mmm", "cell": {"a": 5.83, "c": 29.916}, "sites": [["Cs", "4e", 0, 0, 0.1806], ["Rb", "2a", 0, 0, 0], ["Tl", "4e", 0, 0, 0.4001], ["Br", "2b", 0, 0, 0.5], ["Br", "4e", 0, 0, 0.3016], ["Br", "8g", 0, 0.5, 0.0956]]}}, "notes_on_the_results": {"notes": ["Through its 6 Br, Tl shares corners with 5 Tl (Tl–Br–Tl 174 to 180°). That count leaves out Cs and Rb.", "The RbBr in the mixture lies 3 meV per atom below its usual form, which is in space group Fm-3m (COD 9009737).", "No moments survive from a start with parallel spins.", "In our runs, under 1% of the halogen-rich crystals that began from a measured structure were metals without moments. So the real crystal may distort, split its valences or take moments, and have a gap, though HSE06 seldom opened one in such a metal's own structure."], "on_the_method": {"known_error": "On compounds with a large volume per atom in our tests, it missed measured formation enthalpies by 0.06 eV per atom and volumes by 1.7% on average. Its competing phases and elements may have used any of our builds. Put on one zero, their energies agreed within 0.13 meV per atom in nine of ten, but about one magnetic run in fifty ended in another state."}}, "run_times": {"relaxation_and_ground_state": ["The learned potential PET-MAD, first guess at the structure, which DFT may not use (12 atoms): 13 s on 4 vCPUs (Intel Xeon).", "Our DFT code, r²SCAN+rVV10 single point, 3 runs (12 atoms): from 9 s (49 k-points, light settings) to 30 s (25 k-points, spin-polarised) on 4 vCPUs (Intel Xeon), summing to 53 s.", "Our DFT code, r²SCAN+rVV10 relaxation, 2 runs (12 atoms): 23 s (100 k-points, 8 steps) and 28 s (243 k-points, 6 steps) on 16 vCPUs (Intel Xeon).", "Our DFT code, r²SCAN+rVV10 single point with band energies (12 atoms, 100 k-points, bands at 60 k-points): 12 s on 16 vCPUs (Intel Xeon).", "Our DFT code, r²SCAN+rVV10 single point with density of states (12 atoms, 49 k-points, 392-point k-mesh for the density of states): 11 s on 16 vCPUs (Intel Xeon).", "Our DFT code, r²SCAN+rVV10+SOC single point with density of states (12 atoms, 49 k-points, 392-point k-mesh for the density of states): 37 s on 16 vCPUs (Intel Xeon).", "Together these used 34 vCPU-minutes."]}}